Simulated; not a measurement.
{"formula": "VMnRh6", "space_group": "P4/mmm", "property": "electric field gradients and quadrupole couplings", "method": {"name": "r²SCAN", "program": "dft", "known_error": "In our tests on 74 crystals, none a known magnet or with a U, 83 quadrupole couplings lay typically 10% from the measured ones, but small ones can be far off, and in four salts with nearly degenerate d orbitals Fe's Mössbauer splittings were mostly 1.6 to 3 times too large."}, "notes": ["The gradients are for atoms at rest. Vzz is the tensor's principal value of largest size. A coupling is the size of eQVzz/h, for the isotope's tabulated quadrupole moment Q (Stone, IAEA, INDC(NDS)-0833, 2021). A site's number counts its element's sites in the structure's order.", "The gradients are those of the magnetic state, whose order, uneven filling of the orbitals or slight distortion can give a site a gradient or an asymmetry that the structure's symmetry forbids. Where it makes a site's atoms differ, the largest is given. An NQR line leaves out the hyperfine field of that order, which would split it.", "The remaining notes are on the crystal's structure and ground state.", "r²SCAN can give a metal moments that are too large, or that the real one lacks, and can choose the wrong order."], "caution": "Some of these results are doubtful; see the notes after them.", "values": {"sites": {"V": {"Vzz_1e21_V_per_m2": -0.4, "asymmetry": 0.0, "Vzz_axis": "along c", "isotope": "51V", "quadrupole_coupling_size_MHz": 0.501, "highest_NQR_line_MHz": 0.107}, "Mn": {"Vzz_1e21_V_per_m2": 0.13, "asymmetry": 0.0, "isotope": "55Mn", "quadrupole_coupling_size_MHz": 0.998, "highest_NQR_line_MHz": 0.299}, "Rh1": {"Vzz_1e21_V_per_m2": -3.18, "asymmetry": 0.0}, "Rh2": {"Vzz_1e21_V_per_m2": -0.78, "asymmetry": 0.0}, "Rh3": {"Vzz_1e21_V_per_m2": -2.12, "asymmetry": 0.2}}}, "structure": {"cell": {"a": 3.787, "c": 7.579}, "sites": [["V", "1a", 0, 0, 0], ["Mn", "1b", 0, 0, 0.5], ["Rh", "1c", 0.5, 0.5, 0], ["Rh", "1d", 0.5, 0.5, 0.5], ["Rh", "4i", 0, 0.5, 0.2433]], "relaxed_in": "r²SCAN", "starting_structure": "a calculated one from the Alexandria database"}, "ground_state": {"method": "r²SCAN", "program": "dft", "energy_above_hull_meV_per_atom": 0, "magnetic_order": "antiferromagnetic", "kind_of_order_is_decided_in_this_method": false}, "notes_on_the_results": {"notes": ["By Löwdin's projections, V's d orbitals hold 3.77 electrons, and dxy + dx²−y² − (dxz + dyz)/2 − dz² is −0.01, with z along the axis of Vzz. These counts move charge from anions to cations, so they compare only between sites with like neighbours, and to about 0.03 electron. A positive imbalance makes Vzz more positive, but uneven p orbitals, which aren't counted, often outweigh it.", "At Mn, Rh1, Rh2 and Rh3, a coarser mesh of k-points may change the gradient by up to a quarter, or by 0.04 × 10²¹ V/m² where it is small.", "The remaining notes are on the crystal's structure and ground state.", "The magnetic order is undecided, since the lowest states are too close to rank with confidence."]}, "run_times": {"this_property": ["r²SCAN single point with electric field gradients, 2 runs (16 atoms, spin-polarised): 30 s (392 k-points) and 49 s (864 k-points) on 16 vCPUs (AMD EPYC).", "r²SCAN single point (16 atoms, 392 k-points, spin-polarised): 43 s on 16 vCPUs (AMD EPYC).", "Together these used 33 vCPU-minutes."]}}